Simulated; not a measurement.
{"formula": "Sr2CrPt4Ga3", "space_group": "P-4m2", "property": "orbital make-up of the electronic states", "method": {"name": "r²SCAN, with Löwdin's projections of the states", "program": "our DFT code", "known_error": "In our tests on 61 crystals, our DFT code and VASP agreed within 0.05 eV on a centre and 1 point on a share nine times in ten, but another choice of orbitals often changes a share by 10 to 60% of itself, and typically moves a centre by 0.1 eV, or by 0.3 for an early metal's d and 0.7 for a metal's p."}, "notes": ["Our DFT code projects the states on free atoms' orbitals, made orthogonal by Löwdin's method, and our own script averages over energy, so counts and shares are approximate.", "A shell's centre is the mean energy of the middle 80% of its filled states, over all its element's atoms, and its marks are the means around their 10% and 90% points. Its count includes its share of the bonds, so a formally empty shell has one too.", "Energies are from the Fermi level, and states are counted down to −12 eV, or −17 for Cr 3d, Ga 4s and Ga 4p. A shell may have gaps between its marks, so its centre is a mean and needn't be a level. Weight in a distant band can pull a mark far out, and the centre too.", "Densities of states are of both spins, and are converged to about 5%, except beside narrow peaks and in dips. Those at the Fermi level are averaged over about 0.1 eV, so beside a steep edge they take in its tail.", "The rest of the states lies in shells that aren't named, such as most elements' outer s, or in no orbital, as between the atoms. Most metals' empty p shells aren't projected on, so their neighbours' counts and shares take in part of that weight.", "The empty d shell of Sr is projected on for the shares, and not for the counts.", "The d shell of Sr is wide enough to take in part of the neighbours' states, so its weight at the Fermi level can be too high.", "These states are calculated without spin–orbit coupling, which would split Pt 5d.", "The remaining notes are on the crystal's structure and ground state.", "r²SCAN puts the magnetic metals Cr, Fe and Co too low in energy beside many of their compounds, so one that has been made can seem unstable, most of all where that element is among its competing phases.", "r²SCAN can give a metal moments that are too large, or that the real one lacks, and can choose the wrong order."], "values": {"filled_shells": {"Cr 3d": {"electrons_per_atom": 5.0, "centre_eV": -1.76, "lower_mark_eV": -4.2, "upper_mark_eV": -0.5}, "Pt 5d": {"electrons_per_atom": 9.1, "centre_eV": -3.62, "lower_mark_eV": -5.1, "upper_mark_eV": -2.2}, "Ga 4s": {"electrons_per_atom": 1.4, "centre_eV": -6.81, "lower_mark_eV": -8.7, "upper_mark_eV": -1.5}, "Ga 4p": {"electrons_per_atom": 2.4, "centre_eV": -3.37, "lower_mark_eV": -5.7, "upper_mark_eV": -0.5}}, "states_at_the_fermi_level_per_eV_per_atom": 0.48, "mean_states_per_eV_per_atom_in_ranges_from_the_fermi_level": {"−1.5 to 0 eV": 0.54, "−0.3 to 0 eV": 0.39, "0 to 0.3 eV": 0.49, "0 to 1.5 eV": 0.5}, "shares_at_the_fermi_level_percent": {"Ga 4p": 31, "Pt 5d": 23, "Sr 4d": 15, "Cr 3d": 12, "Ga 4s": 7, "the rest": 11}, "states_at_the_fermi_level_per_eV_per_atom_of_its_element": {"Sr 4d": 0.37, "Cr 3d": 0.6, "Pt 5d": 0.28, "Ga 4s": 0.12, "Ga 4p": 0.49}}, "structure": {"cell": {"a": 4.238, "c": 10.896}, "sites": [["Sr", "2g", 0, 0.5, 0.2509], ["Cr", "1a", 0, 0, 0], ["Pt", "1c", 0.5, 0.5, 0.5], ["Pt", "1d", 0, 0, 0.5], ["Pt", "2g", 0, 0.5, 0.8621], ["Ga", "1b", 0.5, 0.5, 0], ["Ga", "2g", 0, 0.5, 0.6295]], "relaxed_in": "r²SCAN", "starting_structure": "a calculated one from the Alexandria database"}, "ground_state": {"method": "r²SCAN", "program": "our DFT code", "energy_above_hull_meV_per_atom": 26, "magnetic_order": "antiferromagnetic"}, "notes_on_the_results": {"notes": ["Within 1.5 eV of the Fermi level the density of states, per eV and atom and averaged over about 0.1 eV, is highest (0.88) at −1.15 eV. It stays above half of that from −1.38 to −0.48 eV. Within 1.5 eV of the Fermi level it is lowest (0.34) at −0.25 eV."]}, "run_times": {"this_property": ["Our DFT code, r²SCAN single point with density of states, 2 runs (20 atoms, 144 k-points, 726-point k-mesh for the density of states, spin-polarised): 3.1 to 4.9 min each on 16 vCPUs (AMD EPYC).", "Of these, the runs added for the analysis of the shells (methods run: r²SCAN) used 49 vCPU-minutes.", "Of these, the runs added for the analysis of the Fermi level (methods run: r²SCAN) used 79 vCPU-minutes.", "A calculation may also rest on runs that weren't added for it."]}}